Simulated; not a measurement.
{"material": "amorphous Hf₅₇Ta₂₂Al₂₁ oxide", "family": "amorphous high-κ oxides", "design": {"base": "Hf", "second": "Al", "second_percent": 21, "third": "Ta", "third_percent": 22, "fourth": null, "fourth_percent": 0, "nitrogen": 0}, "nominal_atomic_percent": {"Al": 6.99, "Hf": 18.97, "O": 66.72, "Ta": 7.32}, "method": "One cell of this glass, which learned potentials quenched from the melt and DFT then relaxed. One cell's values scatter about the glass's. Springs kept the hot anions from pairing. So fast a quench leaves more disorder than a real glass has, and the composition may really crystallise or unmix. VASP then calculated the cells in r²SCAN+rVV10 at one k-point, without spin. A cell counts as relaxed if no force is over 0.15 eV/Å. A learned potential proposes how the ions follow a strain or a field, and directions in which it slides are pinned. That can leave one cell's modulus a fifth too high. The moduli are Voigt's averages, an upper bound. Neighbours are counted within 1.32 times the cation's usual distance to its three nearest anions, and their means are over the cations. The mean bond length averages each kind of bond's median. The formation energy is from the elements' crystals and molecules, whose runs had their own cutoff and k-meshes, with no correction. The electrons' responses are plain r²SCAN's. The spectrum is of independent electrons on a finer mesh, with the empty bands raised by HSE06's shift. Tauc's line is fitted where α is 30,000 to 200,000 per cm, and no gap is given where it ends well below the cells' lowest transitions. The index is at 633 nm, from ε∞ in a finite field, with that spectrum's dispersion.", "check_against_measurements": {"summary": "Against measurements on dense films and bulk glasses of oxides and oxynitrides, this method's mean error, and its root-mean-square error in a change, were: density 1% low and 5% (45 cases); Young's modulus 18% low and 21% (29 cases); index 1% high and 3% (34 cases); dielectric constant κ 3% low and 37% (76 cases); Tauc gap 13% low and 23% (31 cases, and 1 with no value). Over amorphous materials of all sorts, they were 1% high and 2% for 50 bond lengths, and 1% high and 13% for 53 coordination numbers. No formation energy or thermal conductivity was compared.", "properties": {"density": {"bar": "met", "least_change_taken_as_resolved": "12%"}, "Young's modulus": {"bar": "missed, with an error in a change of 21% (23% among films), against a bar of 11% and 64% for predicting no change", "least_change_taken_as_resolved": "26%"}, "refractive index": {"bar": "missed, with an error in a change of 4.1% among films, against a bar of 3.5% and 19% for predicting no change", "least_change_taken_as_resolved": "7%"}, "dielectric constant κ": {"bar": "missed, with an error in a change of 37% (45% among films), against a bar of 15% and 90% for predicting no change", "least_change_taken_as_resolved": "57%"}, "Tauc gap": {"bar": "missed, with an error in a change of 23%, against a bar of 9% and 39% for predicting no change", "least_change_taken_as_resolved": "26%"}, "mean bond length": {"bar": "missed, with an error in a change of 2.7% among films, against a bar of 2% and 22% for predicting no change", "least_change_taken_as_resolved": "4%"}, "mean coordination number": {"bar": "missed, with an error in a change of 13% (15% among films), against a bar of 10% and 69% for predicting no change", "least_change_taken_as_resolved": "17%"}}}, "atoms_in_the_cell": {"Al": 7, "Hf": 19, "O": 66, "Ta": 7}, "density_g_per_cm3": 8.306, "youngs_modulus_gpa": 141.25, "mean_coordination": 6.03, "mean_bond_length_angstrom": 2.029, "formation_energy_ev_per_atom": -3.502, "static_dielectric_constant": 16.619, "refractive_index": 2.05, "tauc_gap_ev": 5.026, "bulk_modulus_gpa": 120.335, "shear_modulus_gpa": 54.145, "electronic_dielectric_constant": 4.076, "hse06_gap_between_levels_at_gamma_ev": 5.059, "failures": [], "structure_from_the_learned_potential": {"cubic_cell_side_angstrom": 10.596, "positions_angstrom": {"Al": [[8.248, 5.558, 4.527], [2.88, 0.722, 10.19], [2.46, 8.544, 3.595], [9.716, 0.84, 6.339], [0.152, 10.518, 1.397], [9.969, 6.886, 7.507], [0.662, 8.277, 5.649]], "Hf": [[9.293, 2.966, 2.556], [2.448, 5.469, 6.651], [5.468, 8.593, 3.01], [8.134, 10.517, 3.273], [5.174, 1.186, 7.803], [2.024, 3.464, 0.847], [3.59, 3.901, 3.878], [0.587, 6.026, 2.592], [5.682, 6.087, 6.329], [10.554, 10.167, 8.899], [1.862, 2.783, 8.226], [6.661, 4.608, 1.463], [5.602, 9.773, 0.099], [9.743, 4.564, 9.969], [4.809, 4.242, 9.507], [3.94, 6.312, 1.503], [2.262, 0.401, 6.114], [7.686, 8.677, 6.029], [8.201, 1.715, 9.685]], "O": [[10.44, 8.162, 8.758], [3.999, 0.28, 0.975], [3.247, 2.473, 9.888], [1.596, 1.179, 1.008], [7.574, 8.285, 0.094], [7.782, 4.276, 3.281], [0.792, 9.405, 0.1], [7.572, 1.828, 3.398], [2.056, 7.161, 1.306], [9.061, 0.657, 7.998], [6.896, 4.419, 5.703], [4.146, 10.372, 9.196], [0.729, 3.176, 9.839], [1.519, 9.847, 2.609], [5.652, 2.98, 8.235], [3.843, 7.374, 3.38], [2.361, 4.966, 2.557], [6.05, 5.687, 8.284], [4.163, 5.216, 5.372], [1.94, 4.09, 5.186], [3.36, 1.86, 7.103], [3.196, 4.378, 8.108], [7.229, 6.844, 5.2], [10.266, 7.003, 0.994], [3.81, 6.873, 7.186], [9.465, 5.222, 5.831], [9.542, 7.893, 6.043], [9.217, 6.43, 3.219], [1.64, 0.671, 8.824], [1.054, 6.92, 6.772], [3.23, 4.909, 0.151], [8.832, 10.349, 5.219], [4.979, 4.902, 2.612], [5.135, 2.693, 4.398], [6.526, 1.274, 6.287], [6.541, 0.59, 9.422], [6.838, 7.088, 2.464], [0.078, 4.258, 1.357], [8.435, 3.101, 0.758], [9.586, 0.515, 10.531], [5.705, 8.18, 6.588], [7.812, 8.086, 7.995], [5.874, 3.274, 0.32], [9.064, 2.432, 5.534], [0.423, 10.032, 6.701], [2.173, 9.135, 5.244], [8.82, 3.296, 8.762], [5.581, 8.265, 9.202], [0.682, 1.911, 6.532], [6.787, 9.366, 4.321], [8.119, 5.749, 0.385], [0.754, 5.843, 9.55], [0.748, 4.333, 7.349], [3.947, 9.904, 3.417], [9.269, 9.211, 2.155], [4.734, 8.23, 1.119], [2.702, 8.086, 9.13], [3.231, 2.587, 2.287], [4.031, 10.086, 6.768], [9.894, 1.05, 2.599], [5.603, 5.883, 0.15], [1.05, 7.404, 3.988], [2.432, 1.31, 4.365], [10.531, 4.049, 3.763], [8.887, 5.983, 8.619], [6.571, 10.074, 1.897]], "Ta": [[8.518, 7.513, 1.642], [4.223, 8.579, 7.923], [10.569, 3.704, 5.667], [2.877, 0.662, 2.588], [7.237, 6.887, 9.331], [6.852, 2.647, 5.045], [1.221, 7.542, 10.166]]}}, "structure_relaxed_by_dft": {"cubic_cell_side_angstrom": 10.567, "positions_angstrom": {"Al": [[8.217, 5.557, 4.53], [2.867, 0.703, 10.162], [2.462, 8.522, 3.586], [9.681, 0.854, 6.325], [0.139, 10.483, 1.399], [9.905, 6.863, 7.457], [0.662, 8.264, 5.632]], "Hf": [[9.276, 2.976, 2.555], [2.446, 5.464, 6.635], [5.463, 8.553, 3.015], [8.114, 10.501, 3.247], [5.159, 1.173, 7.784], [2.024, 3.452, 0.849], [3.566, 3.858, 3.88], [0.586, 6.006, 2.591], [5.663, 6.076, 6.296], [10.512, 10.134, 8.877], [1.864, 2.778, 8.21], [6.642, 4.588, 1.468], [5.596, 9.732, 0.098], [9.719, 4.54, 9.941], [4.805, 4.238, 9.463], [3.936, 6.285, 1.503], [2.249, 0.411, 6.104], [7.666, 8.685, 6.011], [8.164, 1.719, 9.657]], "O": [[10.405, 8.122, 8.74], [3.996, 0.271, 0.967], [3.243, 2.455, 9.858], [1.592, 1.175, 1.005], [7.543, 8.268, 0.1], [7.77, 4.282, 3.271], [0.804, 9.389, 0.098], [7.547, 1.839, 3.388], [2.053, 7.141, 1.316], [9.023, 0.667, 7.98], [6.878, 4.427, 5.674], [4.125, 10.321, 9.168], [0.723, 3.153, 9.823], [1.502, 9.821, 2.615], [5.649, 2.972, 8.185], [3.84, 7.335, 3.387], [2.348, 4.929, 2.554], [6.038, 5.67, 8.249], [4.148, 5.185, 5.349], [1.921, 4.076, 5.183], [3.35, 1.865, 7.08], [3.199, 4.366, 8.087], [7.195, 6.856, 5.169], [10.231, 6.979, 0.986], [3.812, 6.85, 7.145], [9.429, 5.254, 5.854], [9.511, 7.895, 6.004], [9.19, 6.434, 3.224], [1.637, 0.661, 8.789], [1.041, 6.906, 6.758], [3.23, 4.889, 0.149], [8.822, 10.35, 5.187], [4.954, 4.852, 2.598], [5.116, 2.662, 4.406], [6.519, 1.23, 6.269], [6.517, 0.571, 9.38], [6.792, 7.022, 2.446], [0.077, 4.248, 1.365], [8.419, 3.097, 0.756], [9.547, 0.513, 10.508], [5.691, 8.184, 6.567], [7.804, 8.056, 7.965], [5.872, 3.251, 0.3], [9.022, 2.449, 5.527], [0.414, 10.008, 6.694], [2.179, 9.117, 5.24], [8.794, 3.291, 8.724], [5.566, 8.222, 9.171], [0.669, 1.914, 6.513], [6.781, 9.351, 4.298], [8.098, 5.74, 0.395], [0.769, 5.798, 9.547], [0.748, 4.33, 7.351], [3.933, 9.861, 3.407], [9.253, 9.195, 2.13], [4.725, 8.197, 1.118], [2.701, 8.037, 9.094], [3.255, 2.572, 2.257], [4.023, 10.081, 6.732], [9.873, 1.063, 2.594], [5.596, 5.862, 0.142], [1.058, 7.383, 3.988], [2.436, 1.341, 4.353], [10.477, 4.091, 3.772], [8.865, 5.957, 8.609], [6.556, 10.047, 1.892]], "Ta": [[8.49, 7.482, 1.648], [4.215, 8.565, 7.887], [10.534, 3.72, 5.675], [2.876, 0.659, 2.575], [7.214, 6.861, 9.313], [6.839, 2.631, 5.047], [1.215, 7.511, 10.134]]}}, "run_times": ["melt and quench on the learned potential PET-MAD-S 1.6 (with VASP's single points, to correct its pressure), 6 runs (97 to 99 atoms): 4,404 to 5,990 s each on 4 vCPUs (AMD EPYC).", "r²SCAN+rVV10 relaxation in VASP, 6 runs (97 to 99 atoms): 228 to 1,063 s each on 16 vCPUs (AMD EPYC).", "r²SCAN response to a field in VASP, 4 runs (97 to 99 atoms): 834 to 2,518 s each on 16 vCPUs (AMD EPYC, Intel Xeon).", "r²SCAN+rVV10 force constants in VASP, 4 runs (97 to 99 atoms): 520 to 984 s each on 16 vCPUs (AMD EPYC).", "r²SCAN+rVV10 elastic constants in VASP, 6 runs (97 to 99 atoms): 646 to 1,718 s each on 16 vCPUs (AMD EPYC, Intel Xeon).", "HSE06 levels in VASP, 4 runs (97 to 99 atoms): 175 to 218 s each on 16 vCPUs (AMD EPYC, Intel Xeon).", "r²SCAN optical spectrum in VASP, 4 runs (97 to 99 atoms): 442 to 819 s each on 16 vCPUs (AMD EPYC, Intel Xeon)."]}